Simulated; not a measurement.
{"property": "core-level binding energies and their shifts (XPS)", "surface": "bare AlN(10-10)", "species": "MgCp2 (bis(cyclopentadienyl)magnesium), adsorbed whole. Its Mg is bonded to 1 Al and 2 N of the surface; 1 of its C is bonded to 1 Al of the surface. Within the adsorbate 3 Mg–C bonds opened.", "structure_from": "r²SCAN+rVV10 in our DFT code relaxed it, after a search with a learned potential. It's the lowest structure found in which the adsorbate stays whole, and its reactions, which may lead lower, weren't searched for. In that functional it lies at -3.49 eV from the clean slab and the free adsorbate.", "series": ["Core levels after adsorption of the compounds MCp2 on bare AlN(10-10), changing the central atom M", "Core levels after adsorption of MgCp2 on the bare nonpolar faces of hexagonal semiconductors, changing the compound"], "slab": "The slab was cut from the bulk crystal, with 4 bilayers and a bare, relaxed back. The lowest 2 are held. Here its cell has 48 Al, 48 N, Mg, 10 C and 10 H in all, on 0.93 nm², which makes 1.08 of the added species per nm².", "definition": "A binding energy is the energy that takes one electron out of that atom's core shell, with the other electrons relaxed and the nuclei held, as in the main line of an X-ray photoelectron spectrum (XPS). It counts from the clean face's vacuum level, with the substrate's own lines held where they are on the clean face, as spectra are aligned in practice. A measured spectrum counts from the sample's Fermi level, and so lies several eV lower, so it's the distances between the lines here, the substrate's included, that compare with one. A shift is this line less the other, so that a positive one is a higher binding energy. Its initial-state part is the change in the depth of the shell's Kohn–Sham level without a hole, and its final-state part is the rest, which is negative where the hole is better screened. Satellites, multiplets and vibrations are left out.", "method": "Plane-wave PAW DFT in VASP 6.6.1, in r²SCAN, HSE06 and PBEsol, all on that one structure, with a cutoff of 450 eV, real-space projectors, Gaussian smearing of 0.05 eV, the Γ point, and the Coulomb kernel cut off across the vacuum. The PAW files are Al_GW, N_GW, Mg_GW, C and H. Each energy is the difference of two self-consistent total energies, with and without the hole (ΔSCF). The hole is spherical and has no spin, and the rest of the core is frozen. The runs have no spin. The electron leaves the slab. Our own classical correction turns the thin slab, with a hole in every cell, into a thick solid with one hole. It treats the hole as a charge in a layered dielectric (after Komsa and Pasquarello, Phys. Rev. Lett. 110, 095505, 2013), whose permittivity is the slab's own answer to a field in r²SCAN. With a hole the bands' fillings are held, with few or no empty bands, so VASP's warnings of too few bands and of their order are expected. The energy is minimised until a step gains under 3 meV, or for at most 16 steps (twice, if those still gain over 30), in PBEsol from the ground state's orbitals, and then in each other functional from the last one's. That aims at the state which grows out of the ground state, though where the hole pulls an empty level down, electrons can drift into it. Charges are Bader's, from critic2, and count the hole's own. They're only a rough guide to a shift, since a hole makes its atom's basin swell, and the border between two atoms of one element moves easily. So a species' gain of Bader electrons overstates what the hole draws from the slab, most of all where its atom is bonded to the surface. A bond here is a distance within about 0.4 Å of the sum of two covalent radii.", "scale": "The calculation gives only differences, so each functional is made to match one measured line of each element, which no shift depends on: Mg 2p3/2 at 49.5 eV from the Fermi level in magnesium (as given by the X-Ray Data Booklet), with HSE06 made to match r²SCAN on MgCp2 gas instead; C 1s at 290.84 eV in CH4 gas (as given by Wang and Chong, 2025); Al 2p3/2 at 72.7 eV from the Fermi level in aluminium (as given by Preobrajenski et al., 2021), with HSE06 made to match r²SCAN on AlCl3 gas instead; N 1s at 405.52 eV in NH3 gas (as given by Jana and Herbert, 2023). ", "known_errors": "Our lab check was on OH, water and small molecules on oxides, half of them on TiO₂. r²SCAN missed 14 measured shifts between two lines of one element in one sample by 0.30 eV on average, or 11% of their mean size (HSE06 by 0.31 eV and PBEsol by 0.29 eV), and by 1.1 at most, and had the right sign in 14 of the 14 of 0.2 eV or more. It missed 4 distances between lines of unlike elements by 0.34 eV on average, or 0.16% (HSE06 by 0.26 eV and PBEsol by 0.53 eV), and by 0.5 at most. That met our own marks. It had no case like this one, with such a species on this sort of substrate, so these values' errors may be larger. The scale of Mg and Al is set in a metallic crystal, and carries over to other materials less well. On such scales r²SCAN's binding energies of gases were off from measurements by -0.1 to +0.1 eV for Sn, -1.2 to -0.3 eV for Ti, -1.1 to -0.3 eV for Cr, +0.3 to +0.4 eV for Fe and +0.2 to +0.9 eV for Co (at most 0.3%), and no other element was tested. A distance between such a line and another element's has that error too, and shifts between like compounds should be surer. On the molecules by which we chose the PAW files, r²SCAN's shifts differed on average from those of all-electron PySCF, whose whole core relaxes, by 0.29 eV for Mg (12%; 4 molecules; 0.07 eV in the final-state part alone), 0.05 eV for C (1%; 10 molecules; 0.03 eV in the final-state part alone), 0.15 eV for Al (6%; 6 molecules; 0.09 eV in the final-state part alone) and 0.04 eV for N (1%; 8 molecules; 0.02 eV in the final-state part alone). In tests on a few insulators and semiconductors, a line moved by 0.03 eV on average and 0.16 at most with the holes twice as far apart, at the same coverage (21 holes, in PBEsol); by 0.03 eV on average and 0.10 at most with a thicker slab (9 holes, in PBEsol); by 0.01 eV on average and 0.08 at most with a finer k-mesh (15 holes, in PBEsol); by 0.03 eV on average and 0.13 at most with a cutoff of 600 eV and exact projectors (9 holes, in r²SCAN). Between our thin slabs of one compound, the distance of the substrate's own lines from each other varies by up to about 0.4 eV (0.7 in SrTiO₃). No shift of a surface species from a free molecule was checked against measurements, and such a one also has the error of the face's vacuum level. The lines are for this coverage, and include the field of the species in the other cells. In three PBEsol tests outside metals, a quarter of the coverage moved a line by 0.14 to 0.37 eV, or 14 to 27% of the species' change to the vacuum level. A line also depends on its structure: bonds 0.02 Å shorter moved one molecule's Hf 4f by 0.22 eV.", "doubts_on_the_structure": ["It counts as whole, but has 3 Mg–C bonds stretched by over 18%, and so has gone part of the way to a reaction."], "substrate": {"about": "Its own lines are of a hole on one atom near the clean slab's middle, which is only 4 Å under its outermost atoms, moved by their initial-state shifts to the mean of that element's atoms there.", "binding_energy_eV": {"Al 2p3/2": {"r²SCAN": 77.53, "HSE06": 77.4, "PBEsol": 77.48}, "N 1s": {"r²SCAN": 401.11, "HSE06": 401.12, "PBEsol": 401.35}}, "electronic_permittivity_in_the_slab's_middle_in_r²SCAN": 4.3, "change_of_the_vacuum_level_from_the_clean_face's_in_r²SCAN_eV": -0.9}, "lines": [{"line": "Mg 2p3/2", "atom": "Mg1", "which_is": "Mg in MgCp2, bonded to 4 C, and to 2 N and Al of the surface", "atoms_like_it_with_itself": 1, "bond_lengths_ang": {"C": [2.37, 2.38, 2.49, 2.56], "surface N": [2.12, 2.12], "surface Al": [2.62]}, "height_over_the_clean_face's_outermost_heavy_atom_ang": 1.6, "binding_energy_eV": {"r²SCAN": 55.87, "HSE06": 55.87, "PBEsol": 55.63}, "shifts": [{"from": "free MgCp2's Mg bonded to 10 C", "eV": {"r²SCAN": -0.79, "HSE06": -0.79, "PBEsol": -0.87}, "initial-state_part_in_r²SCAN_eV": 0.5, "final-state_part_in_r²SCAN_eV": -1.29}], "in_r²SCAN": {"bader_charge_without_and_with_the_hole_e": [1.65, 2.1], "species'_gain_of_bader_electrons_with_the_hole": 0.3, "correction_for_the_hole's_images_already_included_eV": 3.64}}, {"line": "C 1s", "atom": "C2", "which_is": "C in MgCp2, bonded to H and 2 C, and to Al of the surface", "atoms_like_it_with_itself": 1, "bond_lengths_ang": {"H": [1.11], "C": [1.41, 1.45], "surface Al": [2.35]}, "height_over_the_clean_face's_outermost_heavy_atom_ang": 2.0, "binding_energy_eV": {"r²SCAN": 289.64, "HSE06": 289.67, "PBEsol": 289.72}, "shifts": [{"from": "free MgCp2's C bonded to H, 2 C and Mg", "eV": {"r²SCAN": -0.33, "HSE06": -0.34, "PBEsol": -0.36}, "initial-state_part_in_r²SCAN_eV": 1.19, "final-state_part_in_r²SCAN_eV": -1.52}], "in_r²SCAN": {"bader_charge_without_and_with_the_hole_e": [-0.4, -1.4], "species'_gain_of_bader_electrons_with_the_hole": 0.21, "correction_for_the_hole's_images_already_included_eV": 3.73}}, {"line": "C 1s", "atom": "C3", "which_is": "C in MgCp2, bonded to H, 2 C and Mg", "atoms_like_it_with_itself": 4, "bond_lengths_ang": {"H": [1.08], "C": [1.4, 1.43], "Mg": [2.38]}, "height_over_the_clean_face's_outermost_heavy_atom_ang": 2.9, "binding_energy_eV": {"r²SCAN": 289.86, "HSE06": 289.89, "PBEsol": 289.89}, "shifts": [{"from": "free MgCp2's C bonded to H, 2 C and Mg", "eV": {"r²SCAN": -0.11, "HSE06": -0.12, "PBEsol": -0.19}, "initial-state_part_in_r²SCAN_eV": 1.29, "final-state_part_in_r²SCAN_eV": -1.4}], "in_r²SCAN": {"bader_charge_without_and_with_the_hole_e": [-0.21, -1.29], "species'_gain_of_bader_electrons_with_the_hole": 0.2, "range_of_the_like_atoms'_initial-state_shifts_from_this_one_eV": [-0.01, 0.16], "correction_for_the_hole's_images_already_included_eV": 3.78}}, {"line": "C 1s", "atom": "C4", "which_is": "C in MgCp2, bonded to H and 2 C", "atoms_like_it_with_itself": 5, "bond_lengths_ang": {"H": [1.07], "C": [1.41, 1.41]}, "height_over_the_clean_face's_outermost_heavy_atom_ang": 2.2, "binding_energy_eV": {"r²SCAN": 289.5, "HSE06": 289.55, "PBEsol": 289.54}, "shifts": [{"from": "free MgCp2's C bonded to H, 2 C and Mg", "eV": {"r²SCAN": -0.47, "HSE06": -0.46, "PBEsol": -0.54}, "initial-state_part_in_r²SCAN_eV": 1.04, "final-state_part_in_r²SCAN_eV": -1.51}], "in_r²SCAN": {"bader_charge_without_and_with_the_hole_e": [-0.17, -1.25], "species'_gain_of_bader_electrons_with_the_hole": 0.19, "range_of_the_like_atoms'_initial-state_shifts_from_this_one_eV": [-0.06, 0.4], "correction_for_the_hole's_images_already_included_eV": 3.71}}, {"line": "Al 2p3/2", "atom": "Al5", "which_is": "surface Al bonded to 4 N, and to Mg of the species", "atoms_like_it_with_itself": 1, "bond_lengths_ang": {"N": [1.87, 1.88, 1.88, 1.89], "species Mg": [2.62]}, "height_over_the_clean_face's_outermost_heavy_atom_ang": -0.9, "binding_energy_eV": {"r²SCAN": 77.44, "HSE06": 77.31, "PBEsol": 77.39}, "shifts": [{"from": "the substrate's own line", "eV": {"r²SCAN": -0.09, "HSE06": -0.09, "PBEsol": -0.09}, "initial-state_part_in_r²SCAN_eV": -0.12, "final-state_part_in_r²SCAN_eV": 0.03}], "in_r²SCAN": {"bader_charge_without_and_with_the_hole_e": [2.39, 2.68], "correction_for_the_hole's_images_already_included_eV": 3.44}}, {"line": "N 1s", "atom": "N6", "which_is": "surface N bonded to 3 Al, and to Mg of the species", "atoms_like_it_with_itself": 2, "bond_lengths_ang": {"Al": [1.83, 1.88, 1.88], "species Mg": [2.12]}, "height_over_the_clean_face's_outermost_heavy_atom_ang": 0.1, "binding_energy_eV": {"r²SCAN": 400.81, "HSE06": 400.82, "PBEsol": 401.06}, "shifts": [{"from": "the substrate's own line", "eV": {"r²SCAN": -0.3, "HSE06": -0.3, "PBEsol": -0.3}, "initial-state_part_in_r²SCAN_eV": -0.29, "final-state_part_in_r²SCAN_eV": -0.01}], "in_r²SCAN": {"bader_charge_without_and_with_the_hole_e": [-2.37, -1.75], "correction_for_the_hole's_images_already_included_eV": 3.48}}, {"line": "Al 2p3/2", "atom": "Al7", "which_is": "surface Al bonded to 3 N, and to C of the species", "atoms_like_it_with_itself": 1, "bond_lengths_ang": {"N": [1.83, 1.84, 1.85], "species C": [2.35]}, "height_over_the_clean_face's_outermost_heavy_atom_ang": -0.1, "binding_energy_eV": {"r²SCAN": 78.35, "HSE06": 78.28, "PBEsol": 78.26}, "shifts": [{"from": "the substrate's own line", "eV": {"r²SCAN": 0.82, "HSE06": 0.87, "PBEsol": 0.78}, "initial-state_part_in_r²SCAN_eV": 0.85, "final-state_part_in_r²SCAN_eV": -0.03}], "in_r²SCAN": {"bader_charge_without_and_with_the_hole_e": [2.37, 2.52], "correction_for_the_hole's_images_already_included_eV": 3.49}}], "agreement_of_the_functionals": {"shifts_whose_sign_they_agree_on": 6, "shifts_whose_sign_they_disagree_on": 0, "other_shifts_within_0.1_eV_of_zero_in_one_or_more": 1, "their_mean_span": "0.05 eV, or 13% of the shifts' mean size"}, "clean_face's_top_atoms'_binding_energies_in_r²SCAN_eV": ["N bonded to 3 Al, 0.0 Å deep: 400.17", "Al bonded to 3 N, 0.2 Å deep: 78.31", "Al bonded to 4 N, 0.8 Å deep: 77.14", "N bonded to 4 Al, 0.8 Å deep: 401.69"], "structure": {"about": "In Å, with z along the outward normal. The atoms with lines are numbered, and the rest of the species and the slab's nearest atoms follow.", "cell_ang": [[10.556, 0.0, 0.0], [-4.685, 8.773, 0.0], [0.0, 0.0, 24.0]], "atoms": ["Mg1 0.00 0.00 0.00", "C2 0.54 -2.58 0.37", "C3 -1.51 1.29 1.32", "C4 -1.83 3.42 0.56", "Al5 -0.32 0.61 -2.52", "N6 -1.30 -0.66 -1.54", "Al7 -0.49 -2.29 -1.73", "C 0.56 -1.13 2.14", "C 1.81 -1.02 1.49", "C 1.82 -1.89 0.38", "C -0.20 -2.11 1.47", "H 0.25 -0.58 3.02", "H 2.62 -0.36 1.78", "H 2.71 -2.31 -0.12", "H 0.41 -3.55 -0.14", "H -1.20 -2.42 1.74", "C -0.28 1.94 1.33", "C -0.45 3.25 0.79", "C -2.48 2.18 0.76", "H 0.65 1.57 1.74", "H 0.26 4.07 0.88", "H -2.30 4.32 0.24", "H -3.56 2.06 0.84", "H -1.74 0.30 1.70", "N 1.14 -2.13 -2.56", "N -1.61 -3.58 -2.42", "N -0.04 0.08 -4.29", "Al -3.00 -0.86 -2.31", "N 1.27 0.72 -1.53", "N -1.21 2.27 -2.44", "N -3.76 3.77 -1.67", "N -1.04 5.23 -1.67", "Al 2.17 -0.86 -1.73", "Al -2.89 2.21 -1.61", "Al -0.23 3.63 -1.61", "Al -2.65 4.97 -2.49", "Al -1.89 -3.04 -4.26", "Al 0.85 -1.59 -4.32", "Al -1.70 -0.13 -5.13", "Al 1.06 1.34 -5.13", "Al -1.50 2.81 -4.26", "Al -5.40 3.50 -2.39", "N 3.87 -0.65 -2.42", "Al 0.10 6.44 -2.38", "Al 2.39 2.02 -2.31", "N -3.90 0.82 -2.37", "N -2.76 -1.36 -4.20", "Al -3.33 -3.68 -1.79"]}, "run_times": ["the ground state of a slab in VASP, in PBEsol and then r²SCAN and then HSE06, with its answer to a field (117 atoms): 732 s on 16 vCPUs (AMD EPYC).", "a core hole of a slab in VASP, in PBEsol and then r²SCAN and then HSE06, 7 runs (117 atoms): 301 to 445 s each on 16 vCPUs (AMD EPYC, Intel Xeon)."]}